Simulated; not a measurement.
{"formula": "Sm2O2(CN2)", "space_group": "P-3m1", "property": "point defect", "of": {"defect": "Mg on Sm's site"}, "method": {"name": "HSE06 supercell at one k-point, with the atoms held where r²SCAN left them after a search in PBEsol, and corrected for its size", "program": "VASP 6.6.1, with our DFT code for the band gap and the permittivities, and pydefect 0.10.1 for the correction", "known_error": "Only two deep acceptors' levels were checked, which were 0.06 and 0.13 eV deeper than measured; it binds localised holes less deeply than our study in r²SCAN, by up to 2 eV in the widest gaps."}, "notes": ["Charges from +3 to −1 were calculated, in a supercell of 63 atoms whose images lie 10.6 Å apart. There, at one mean-value k-point, away from Γ, VASP relaxed 15 defect structures with PBEsol, and then, with r²SCAN, the best at each charge that the defect held. A relaxation stops, often at its first step in the second functional, once it is predicted to gain under 4 meV more in the first or 8 meV in the second, and that gain is counted. One that runs out of steps may have up to 50 meV left. The size correction (after Kumagai and Oba) uses a static permittivity of 10.5 to 12.1 by axis.", "This Mg has no valence electron left to give once the defect's charge is −1, so at +1 the further holes are on the host's atoms. Only the nearest neighbours are listed, so longer bonds may be left out.", "The remaining notes are on the crystal's structure and ground state.", "Sm is calculated as trivalent, with its 4f electrons held in the core, so their moment and levels are left out. Its PAW file is pslibrary's, regenerated with an added f projector that was set by agreement with VASP.", "Sm's empty 4f level may really lie below the conduction band, and narrow the gap.", "The gap in r²SCAN is usually too narrow, unless a real 4f level lies inside it."], "caution": "Some of these results are doubtful; see the notes after them.", "values": {"host_band_gap_eV": 5.05, "stable_charges": null, "transition_levels": [{"charges": "+1/0", "above_valence_band_eV": null, "below_conduction_band_eV": null}, {"charges": "0/-1", "above_valence_band_eV": null, "below_conduction_band_eV": null}]}, "structure": {"cell": {"a": 3.828, "c": 8.269}, "sites": [["Sm", "2d", "1/3", "2/3", 0.3207], ["C", "1a", 0, 0, 0], ["O", "2d", "1/3", "2/3", 0.6031], ["N", "2c", 0, 0, 0.1485]], "relaxed_in": "r²SCAN", "starting_structure": "a calculated one from the Materials Project"}, "ground_state": {"method": "r²SCAN", "program": "our DFT code", "energy_above_hull_meV_per_atom": 0, "magnetic_order_without_4f_moments": "none"}, "notes_on_the_results": {"notes": ["VASP then ran HSE06 on three of the defect's structures and on the perfect cell, with the atoms held. Those are the states that were stable in r²SCAN or might become so, and the hybrid hasn't tested any other charge. The valence-band top is the perfect cell's highest level, moved by r²SCAN's step from its k-point to the true top, and the gap of 5.0 eV is HSE06's by our DFT code. The 4f electrons of Sm are held in the core, so any band edge, level or trapping that they would bring is left out.", "As the Fermi level rises through the gap, the defect's charge seems to go from +1 to 0, then −1. (+1/0) isn't settled: at a charge of 0, the study in r²SCAN, with self-interaction taken out, traps its hole, and the hybrid binds it less than that study does, and by under 0.6 eV if at all, on a structure from that study. The charge of +1 may not be stable at all, since the state at a charge of 0 may lie lower. (0/−1) isn't settled: at a charge of 0, the study in r²SCAN, with self-interaction taken out, traps its hole, and the hybrid binds it less than that study does, and by under 0.6 eV if at all, on a structure from that study. Whatever that state's energy, the charges +1 and −1 cross 0.38 eV above the valence-band top and 4.66 eV below the conduction-band bottom, so the acceptor level is at least that deep.", "Counting from the valence-band top, the study from r²SCAN's energies, in the same gap, has (0/−1) at 0.98 eV. That study's energy at a charge of 0 isn't plain r²SCAN's, whose self-interaction tends to spread a carrier. The trapped hole's energy is taken from its orbital, as calculated in the same structure without that carrier.", "At a charge of −1, it has 4 O at 2.02 to 2.05 Å, where Sm had 4 O at 2.30 to 2.34 Å and 3 N at 2.63 Å (of which 3 N are now 3.22 Å away), and lies 0.5 Å off the site. At a charge of +1, it has 3 O at 2.04 to 2.12 Å and 3 N at 2.21 to 2.61 Å, where Sm had 4 O at 2.30 to 2.34 Å and 3 N at 2.63 Å (of which 1 O is now 2.58 Å away), and lies 0.4 Å off the site, and one O atom has moved 1.1 Å off its site, and two O have formed a bond of 1.51 Å.", "At a charge of +1, HSE06 leaves a force of 0.8 eV/Å, net of any in the perfect cell, on an atom, so that state might gain up to some tenths of an eV by relaxing. With self-interaction taken out, the study in r²SCAN traps a hole 0.98 eV from the valence-band top, at a charge of 0. Methods can differ by half an eV or more on such a carrier, even on one structure.", "These further numbers aren't settled. A state at a charge of 0 isn't counted, since a carrier is bound less than in r²SCAN with its self-interaction taken out. If it is counted, then by HSE06's own states, at +1, 0 and −1, (+1/0) lies 0.30 eV above the valence-band top, and (0/−1) lies 0.47 eV above the valence-band top.", "No starting structure put a second hole into the first one's distortion, so a state with two may lie lower than any here, which would deepen its level or add one.", "HSE06 often makes so wide a gap too narrow, by a few tenths of an eV or, in the widest, by over 2 eV, so levels may lie further from one edge or both than is given, and one just inside the true gap may be missed."]}, "run_times": {"this_property": ["Our DFT code, r²SCAN single point (7 atoms, 108 k-points): 4 s on 4 vCPUs (Intel Xeon).", "Our DFT code, HSE06 single point with band energies (7 atoms, 75 k-points, bands at 2 k-points): 15 s on 16 vCPUs (Intel Xeon).", "Our DFT code, r²SCAN single point with band energies (7 atoms, 243 k-points, bands at 4 k-points): 6 s on 4 vCPUs (Intel Xeon).", "Our DFT code, r²SCAN DFPT Γ-point phonons, permittivity and Born charges with their ground state (7 atoms, 108 k-points, 144-point k-mesh for the field's response in a reduced basis, 400-point k-mesh for the sum of the electric susceptibility): 2.1 min on 4 vCPUs (AMD EPYC).", "pydefect, finite-size charge corrections, 23 runs: 2 to 3 s each on 4 vCPUs, summing to 54 s.", "Its runs, timed or not, include those on the perfect crystal, and the semilocal search for the defect's structures."]}}